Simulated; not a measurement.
{"what": "the Al 2p XPS line, atom by atom", "series": ["the Al 2p line in this stack, by the atom's bonds and depth, with typical atoms of the commonest and the most unlike bondings"], "stack": "Al₂O₃ on cation-terminated In₀.₅Ga₀.₅As(001)", "model": "The clean cell has 262 atoms and is 11.8 × 11.7 Å in the plane. It repeats 19 Å of In₀.₅Ga₀.₅As and 13 Å of amorphous Al₂O₃, with no vacuum. The cell is a periodic stack of 19 Å of In₀.₅Ga₀.₅As(001), at its own r²SCAN lattice in the plane, and 13 Å of amorphous Al₂O₃, of about 3.2 g/cm³. The alloy is ordered, with In and Ga in alternate planes that are normal to the interface. The channel's two faces have 19 In–O, 14 Ga–O and 2 Ga–H bonds. The film has just enough oxygen to close every shell. The learned potentials NEP89 and PET-MAD melted the film and cooled it over about 140 ps, with restraints that kept the faces' chosen bonds, the layers and a small dipole, and kept it from crystallising. It was chosen from several such quenches for a clean gap and a weak field in the channel, in r²SCAN. r²SCAN made and undid 12 defects in it, to let it settle, and relaxed its atoms and its period. A real interface has many local structures, and this is only one model. The disorder of so small a cell leaves a built-in field of about 0.5 V/nm in the film, in HSE06, which shifts its levels with depth.", "method": "XPS binding energies by ΔSCF in VASP 6.6.1, with plane waves to 420 eV and PAW potentials, in the screened hybrid HSE06, the meta-GGA r²SCAN and the GGA PBEsol, each self-consistent. A binding energy is the total energy with one core electron taken from one atom, less the ground state's, with the atoms held. The valence electrons relax about the hole. The hole is spherical and has no spin, and the other core electrons are frozen, so there are no multiplets, spin–orbit splittings, satellites or widths. The structures were relaxed beforehand in our DFT code's HSE06. The runs have the one k-point (¼, ¼, ¼). The electron leaves the cell, and the hole's periodic images are removed by this study's own solution of Komsa and Pasquarello's model, with the layers' calculated optical permittivities. That leaves a lone hole at its nearest interface, with the thick layer on each side going on for ever, and with any layer of under 8.5 Å between them as it is. No layer has free carriers. The PAW files are Al_GW, As_GW, Ga_d, H, In_d and O. VASP's warning from BRMIX comes once, as a charged cell's run starts from neutral atoms' densities, and is harmless there. Where mixing didn't settle, a run went on by direct minimisation, and any error from FEXCP is that first try's.", "known_errors": "Against measurements, this study's HSE06 values (r²SCAN's at metals) were off on average by 0.32 eV (28.4%) in 55 shifts of atoms at interfaces or defects (with the right sign in 50 of the 51 of 0.3 eV or more), 0.33 eV (12.1%) in 16 shifts between layers (with the right sign in 16 of the 16 of 0.3 eV or more) and 0.42 eV (42% of a typical shift of 1 eV) in 38 lines counted from another element's or from a metal's Fermi level. Our marks are 25% with nine right signs in ten for each of the first two groups, and 0.5 eV for the third. By those, the first misses. Without GeO₂'s values, whose miss led us to change Ge's PAW file, the first group was 0.29 eV (26.6%) off, and the first misses. 49 more measured values have no calculated one. A measured peak's assignment to a bonding is itself often inferred, and some were measured on another shell, as Ga's and Ge's 3d. As a test of the frozen core, HSE06's shifts between gas molecules were set against all-electron ΔSCF in PySCF: Al 2p was, on average over 2 shifts, 0.15 eV (12%) off. In r²SCAN, a cell of twice the area moved six shifts in three clean stacks by up to 0.04 eV (4% of a shift of 1 eV), and a 4 × 4 mesh of k-points by up to 0.01. A shift between two layers includes this model's interface dipole. Its error can only be judged from the band offsets, which have the functional's own error too. In our DFT code's HSE06 its barrier for holes from In₀.₅Ga₀.₅As into amorphous Al₂O₃, as a mean over its interfaces, is 0.50 eV (19%) under one laboratory's measurement.", "conventions": "A shift is positive where the binding energy is higher, and counts from a layer's mean line in the clean stack: Al 2p from that of the amorphous Al₂O₃. A mean line is that of the layer's regular inner atoms, with their mean initial state and the mean screening of up to three of them. A shift's initial-state part is that of the core's Kohn–Sham level in the ground state, and its final-state part is the rest, which comes from how the hole is screened. Each binding energy is calculated as a difference from the same line in a gas, and put on an absolute scale by the measured Al 2p at 79.33 eV in Al(C₅H₇O₂)₃ (as given in Schaaf, Lawrence Berkeley Laboratory preprint LBL-4176, 1975, on an old scale that is probably about 0.2 eV low). A shift uses no measured value. The valence edge of In₀.₅Ga₀.₅As is its bulk's, at the layer's middle in the clean stack, in each functional's own bands, and a crystal's includes spin–orbit coupling. Its distance from this cell's last filled level is our DFT code's, with r²SCAN's for PBEsol. A measurement from the Fermi level is higher by that level's height over the edge. An IAO charge is an atom's charge in our DFT code's intrinsic atomic orbitals, in HSE06, without the hole. Atoms keep their numbers in the clean stack. A depth counts from the plane that divides two layers, which an interface's own atoms can lie on either side of. Interface 1 is the upper cation-terminated (001) face of In₀.₅Ga₀.₅As under Al₂O₃. Interface 2 is the lower cation-terminated (001) face of In₀.₅Ga₀.₅As under Al₂O₃.", "mean_lines": [{"line": "Al 2p", "layer": "amorphous Al₂O₃", "inner_atoms": 35, "of_which_a_hole_counts_in_the_mean": 3, "shift_eV": "the zero", "Al 2p binding energy from the valence edge of In₀.₅Ga₀.₅As, eV": {"HSE06": 74.05, "r²SCAN": 74.25, "PBEsol": 74.39}, "standard_deviation_of_their_initial_state_shifts_in_PBEsol_eV": 0.31, "slope_of_the_layer's_initial_state_shifts_along_z_in_PBEsol_eV_per_nm": -0.34, "part of the line that is screening by the other layers, in the continuum model, eV": -0.18}], "atoms_with_a_hole": [{"atom": "Al143", "place": "1.1 Å into the amorphous Al₂O₃ from interface 1", "bonds_angstrom": {"O105": 1.746, "O162": 1.749, "O238": 1.767, "O112": 1.858}, "iao_charge": 1.33, "Al 2p shift, eV": {"HSE06": -0.09, "r²SCAN": -0.12, "PBEsol": -0.12}, "parts_of_PBEsol's_shift_eV": {"initial_state": 0.12, "final_state": -0.24}}, {"atom": "Al188", "place": "3.1 Å into the amorphous Al₂O₃ from interface 1", "bonds_angstrom": {"O200": 1.841, "O231": 1.842, "O109": 1.884, "O159": 1.887, "O256": 1.953, "O203": 2.25}, "iao_charge": 1.27, "Al 2p shift, eV": {"HSE06": -0.03, "r²SCAN": -0.02, "PBEsol": -0.06}, "parts_of_PBEsol's_shift_eV": {"initial_state": 0.14, "final_state": -0.2}}, {"atom": "Al174", "place": "4.0 Å into the amorphous Al₂O₃ from interface 1", "bonds_angstrom": {"O136": 1.819, "O189": 1.826, "O209": 1.827, "O250": 1.832, "O173": 1.871}, "iao_charge": 1.33, "Al 2p shift, eV": {"HSE06": -0.24, "r²SCAN": -0.22, "PBEsol": -0.22}, "parts_of_PBEsol's_shift_eV": {"initial_state": -0.22, "final_state": 0.0}}, {"atom": "Al195", "place": "6.1 Å into the amorphous Al₂O₃ from interface 1", "bonds_angstrom": {"O185": 1.71, "O139": 1.744, "O164": 1.747, "O230": 1.766}, "iao_charge": 1.34, "Al 2p shift, eV": {"HSE06": -0.52, "r²SCAN": -0.51, "PBEsol": -0.48}, "parts_of_PBEsol's_shift_eV": {"initial_state": -0.54, "final_state": 0.06}}, {"atom": "Al151", "place": "5.5 Å into the amorphous Al₂O₃ from interface 2", "bonds_angstrom": {"O253": 1.795, "O185": 1.798, "O131": 1.849, "O129": 1.877, "O160": 1.912}, "iao_charge": 1.31, "Al 2p shift, eV": {"HSE06": -0.01, "r²SCAN": 0.0, "PBEsol": -0.01}, "parts_of_PBEsol's_shift_eV": {"initial_state": -0.04, "final_state": 0.03}}, {"atom": "Al193", "place": "4.5 Å into the amorphous Al₂O₃ from interface 2", "bonds_angstrom": {"O158": 1.866, "O240": 1.874, "O239": 1.891, "O178": 1.919, "O219": 1.965}, "iao_charge": 1.33, "Al 2p shift, eV": {"HSE06": 0.28, "r²SCAN": 0.28, "PBEsol": 0.25}, "parts_of_PBEsol's_shift_eV": {"initial_state": 0.29, "final_state": -0.04}}, {"atom": "Al140", "place": "1.8 Å into the amorphous Al₂O₃ from interface 2", "bonds_angstrom": {"O178": 1.79, "O169": 1.806, "O128": 1.81, "O175": 1.861, "O123": 1.957}, "iao_charge": 1.31, "Al 2p shift, eV": {"HSE06": -0.8, "r²SCAN": -0.78, "PBEsol": -0.75}, "parts_of_PBEsol's_shift_eV": {"initial_state": -0.53, "final_state": -0.22}}, {"atom": "Al161", "place": "1.4 Å into the amorphous Al₂O₃ from interface 2", "bonds_angstrom": {"O236": 1.7, "O119": 1.756, "O216": 1.784, "O124": 1.788}, "iao_charge": 1.33, "Al 2p shift, eV": {"HSE06": -0.5, "r²SCAN": -0.51, "PBEsol": -0.47}, "parts_of_PBEsol's_shift_eV": {"initial_state": -0.28, "final_state": -0.19}}], "agreement_of_the_functionals_on_those_shifts": {"margin": 0.1, "all methods": {"on_each_atom's_sign": {"agree": 5, "disagree": 0, "too_close_to_tell": 3}, "on_each_pair's_order": {"agree": 23, "disagree": 0, "too_close_to_tell": 5}}, "r²SCAN against HSE06": {"on_each_atom's_sign": {"agree": 5, "disagree": 0, "too_close_to_tell": 3}, "on_each_pair's_order": {"agree": 23, "disagree": 0, "too_close_to_tell": 5}, "mean_difference": 0.00375, "mean_absolute_difference_as_percent_of_the_mean_size": 4.5, "mean_absolute_difference_in_changes_between_atoms_as_percent_of_their_mean_size": 4.5}, "PBEsol against HSE06": {"on_each_atom's_sign": {"agree": 5, "disagree": 0, "too_close_to_tell": 3}, "on_each_pair's_order": {"agree": 23, "disagree": 0, "too_close_to_tell": 5}, "mean_difference": 0.00625, "mean_absolute_difference_as_percent_of_the_mean_size": 9.3, "mean_absolute_difference_in_changes_between_atoms_as_percent_of_their_mean_size": 9.5}}, "PBEsol's initial-state shifts of all the Al atoms, with no hole": [{"layer": "amorphous Al₂O₃", "bonded_to": "four O", "atoms": 29, "mean_eV": -0.1, "range_eV": [-0.79, 0.59]}, {"layer": "amorphous Al₂O₃", "bonded_to": "five O", "atoms": 27, "mean_eV": 0.02, "range_eV": [-0.53, 0.55]}, {"layer": "amorphous Al₂O₃", "bonded_to": "six O", "atoms": 2, "mean_eV": 0.17, "range_eV": [0.14, 0.2]}], "median minutes for one hole on 32 CPUs, with each functional starting from the last one's orbitals": {"PBEsol": 4.8, "r²SCAN": 6.6, "HSE06": 40.5}, "run_times": ["single points of the ground state in VASP, in PBEsol, then r²SCAN, then HSE06 (262 atoms): 5,646 s on 32 vCPUs (AMD EPYC).", "single points with a core hole in VASP, in PBEsol, then r²SCAN, then HSE06, 8 runs (262 atoms): 2,588 to 3,817 s each on 32 vCPUs (AMD EPYC, Intel Xeon)."]}